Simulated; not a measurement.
{"step": "Al(Me-amd)Cl* → Al(Me-amd)* + Cl*", "abbreviations": {"Me-amd": "N,N'-dimethylacetamidinate, C4H9N2"}, "face": "IrAl(110)", "about": "Part of a network of reactions for the thermal atomic layer deposition of IrAl on itself. The slab was cut from the crystal at rev-vdW-DF2's lattice (a = 3.006 Å), and is 6.5 Å thick, with its lowest 50% of atoms held and Al and Ir outermost. In rev-vdW-DF2 it had the lowest surface energy, by only 1 to 3%, of 8 endings of 5 low-index faces that aren't polar, each in its smallest cell, at chemical potentials midway between those of the film's equilibria with its two neighbouring solids. In rev-vdW-DF2's tests of this slab with Cl, CO and an adatom, a finer k-mesh than the energies' moved an energy of adsorption by up to 0.04 eV (2.2%), a wider cell (where the site was the same) by 0.02 eV (1.0%), and more held layers by 0.08 eV (4.1%), where the percentages are of those energies' mean size.", "method": "Plane-wave PAW DFT in our DFT code. rev-vdW-DF2 made the structures and vibrations, from starts that learned potentials proposed, and r²SCAN+rVV10, optB88-vdW and RPBE are single points on those structures. optB88-vdW is close kin to rev-vdW-DF2, so their agreement shows little, and RPBE has no dispersion, so it binds large fragments too weakly. A star marks what is adsorbed. Each fragment is alone in its cell on a clean face, where a film that grows is crowded and rough. Energies are electronic, with no zero-point energy unless they say so. The slab is Al32Ir32, with its lowest 32 atoms held, in a cell of 1.02 nm² by 25 Å, with a dipole correction. Its k-mesh is 2×2 shifted for structures and 3×3 for energies, which are extrapolated from a Gaussian smearing of 0.2 eV. Each energy had a search for lower electronic states. rev-vdW-DF2's also tested for a magnet, and the other methods have spin only where it found one. Wavenumbers are with the slab held still, so by the reduced mass the stretch of a bond to one of its atoms is too low, by up to about half where that atom is much the lighter. Reactants and products are each at their lowest found, and apart, from runs that aren't among those timed here. Atoms count as bonded within 1.22 times the sum of their covalent radii plus 0.1 Å, and hollows of different stacking aren't told apart.", "search": "The learned potential PET-MAD began 18 scans and 40 guesses with the bonds half made, and refined the lowest, which it also tried at 24 other places. Another learned potential climbed from 32 copies of the lowest tops. DFT tried 4 of the lowest paths, and a lower one may exist. Moves between sites and conformers are taken to be faster than the step. One calculator jumped between all these structures, which is the likely cause of any warning on its trajectory's energy.", "known_errors": ["Against 15 barriers of small molecules on Ru, Rh, Ir and NiAl, derived from measurements (three are those of functionals that match molecular beams, one of them RPBE), the mean absolute error was 0.41 eV (46% of the mean size) in rev-vdW-DF2, 0.50 (55%) in r²SCAN+rVV10, 0.35 (39%) in optB88-vdW and 0.16 (18%) in RPBE. On average rev-vdW-DF2 put the 7 from the gas 0.56 eV (77%) too low, the 5 splittings on the surface 0.29 eV (31%) too low and the 3 recombinations 0.28 eV (22%) too high. In rev-vdW-DF2, 29 differences between them of over 0.2 eV (0.87 on average) were 58% off, and 86% had the right sign. So rev-vdW-DF2 missed our pass mark (0.2 eV and 25%, with differences under 50% off and 85% right in sign). RPBE met it. Trends between faces are barely tested. No measured case had a halogen, a precursor or a large ligand, or was on Mo or a silicide.", "In all 26 whole reactions that were checked against tabulated enthalpies (of metal halides, carbonyls and RuO₄), all four methods put the way from the gaseous precursor to the film too far uphill, by a mean 1.6 to 1.9 eV a molecule (47% to 57% of the mean size). Their spread doesn't show this error, and how it's shared among the steps is unknown.", "A random 162 steps were searched again on PET-MAD alone, about three times as hard and from another seed. In rev-vdW-DF2 its top was over 0.1 eV lower (about 14% of a typical barrier) in 24, and that much higher in 11. Only 10 of the lower ones were converged saddles that lead to the products, and those were at most 0.5 eV lower.", "As a test of the program alone, VASP made r²SCAN+rVV10 single points on the same structures for 1099 steps of smaller fragments without spin. Its barriers differed from our DFT code's by a mean 0.004 eV (0.6% of their mean size), and by at most 0.03."], "outcome": "The top is a saddle that was converged on DFT's forces, with a negative curvature along its mode. DFT relaxations from its two sides gave the structures before and after it. Those could stop at 0.05 eV/Å, so either may be a shelf and no true minimum.", "top_above_the_reactants_eV": {"rev-vdW-DF2": 0.57, "r²SCAN+rVV10": 0.67, "optB88-vdW": 0.54, "RPBE": 0.1, "range": "0.57 eV, 121% of their mean size (0.13 eV without RPBE)"}, "reaction_energy_eV": {"rev-vdW-DF2": 0.29, "r²SCAN+rVV10": 0.34, "optB88-vdW": 0.3, "RPBE": -0.29, "range": "0.63 eV, 207% of their mean size (0.05 eV without RPBE)", "signs": "differ, but only by RPBE's"}, "rates": {"about": "By transition-state theory, at kT/h over the highest in free energy of the top and the two sides, with no tunnelling, diffusion or count of equivalent paths. Where two fragments meet, a constant is per site, and is to be multiplied by both coverages. The adsorbate's atoms vibrate harmonically on a rigid slab, with imaginary modes and those under 50 cm⁻¹ raised to that, which understates the entropy of what is loosely bound.", "°C": [200, 300, 400], "forward": {"rev-vdW-DF2_zero_point_change_to_the_top_eV": -0.06, "rev-vdW-DF2_prefactor_over_the_top_at_300_°C_per_s": "9.7e+14", "log10_rate_constant_per_s": {"rev-vdW-DF2": [9.5, 10.5, 11.3], "r²SCAN+rVV10": [8.4, 9.6, 10.5], "optB88-vdW": [9.8, 10.8, 11.5], "RPBE": [13.0, 13.1, 13.1], "range": [4.6, 3.5, 2.6], "range_without_RPBE": [1.4, 1.2, 1.0]}}, "backward": {"rev-vdW-DF2_zero_point_change_to_the_top_eV": -0.01, "rev-vdW-DF2_prefactor_over_the_top_at_300_°C_per_s": "1.3e+12", "log10_rate_constant_per_s": {"rev-vdW-DF2": [9.2, 9.7, 10.1], "r²SCAN+rVV10": [8.7, 9.3, 9.7], "optB88-vdW": [9.7, 10.1, 10.4], "RPBE": [6.5, 7.2, 7.6], "range": [3.2, 2.9, 2.8], "range_without_RPBE": [1.0, 0.8, 0.7]}}}, "in_rev-vdW-DF2": {"apart": {"Al(Me-amd)Cl*": "Al to 2 Al and 2 Ir; N to 1 Ir; N to 1 Al", "Al(Me-amd)*": "Al to 2 Al and 2 Ir", "Cl*": "Cl to 2 Al and 1 Ir"}, "along_the_path": {"before": {"eV_against_the_top_on_the_structures_mesh": -0.45, "parting_Al1–Cl17_Å": 2.2, "bonded": "Al to 2 Al and 1 Ir"}, "top": {"eV_against_the_top_on_the_structures_mesh": 0.0, "parting_Al1–Cl17_Å": 2.69, "bonded": "Al to 2 Al and 2 Ir; Cl to 1 Al"}, "after": {"eV_against_the_top_on_the_structures_mesh": -0.33, "parting_Al1–Cl17_Å": 3.94, "bonded": "Al to 2 Al and 2 Ir; Cl to 1 Al and 1 Ir"}}, "at_the_top": {"bonds_to_the_slab_Å": {"Al1–Ir(s)": [2.53, 2.6], "Al1–Al(s)": [2.8, 3.06], "Cl17–Al(s)": [2.45]}, "own_bonds_Å": {"Al1–N6": 1.93, "C2–N6": 1.44, "Al1–C7": 2.35, "N6–C7": 1.34, "C7–C8": 1.49, "Al1–N12": 1.95, "C7–N12": 1.33, "N12–C13": 1.44, "Al1–Cl17": 2.69}, "bader_charge_e": 0.57, "bader_charges_e": {"Al1": 2.15, "C2": 0.37, "N6": -1.37, "C7": 0.98, "C8": 0.02, "N12": -1.35, "C13": 0.37, "Cl17": -0.75}, "work_function_eV": {"clean": 5.22, "with_it": 3.95}, "d_band_centre_of_the_bonded_atoms_when_clean_eV": -1.69, "largest_move_of_a_slab_atom_Å": 0.12, "wavenumbers_cm-1": "95i 32 41 57 67 72 86 98 98 115 141 157 178 203 229 269 289 327 499 556 580 583 795 927 1009 1060 1085 1103 1121 1138 1249 1348 1379 1400 1417 1424 1436 1438 1442 1447 1482 1524 2896 2902 2946 2949 2961 2992 2997 3012 3056", "structure_Å": "Al1 0.00 0.00 1.89; C2 -1.10 2.40 3.70; H3 -2.18 2.58 3.55; H4 -0.57 3.12 3.06; H5 -0.85 2.64 4.75; N6 -0.70 1.06 3.33; C7 -1.08 -0.05 3.98; C8 -2.02 -0.06 5.14; H9 -3.04 0.14 4.78; H10 -1.76 0.73 5.86; H11 -2.02 -1.03 5.65; N12 -0.56 -1.12 3.38; C13 -0.84 -2.50 3.70; H14 -0.03 -3.12 3.28; H15 -0.86 -2.68 4.78; H16 -1.79 -2.84 3.26; Cl17 2.47 -1.04 2.18; Al(s) -1.99 1.30 -0.05; Al(s) 1.54 -1.26 -0.08; Ir(s) -1.07 -1.17 -0.17; Ir(s) 0.65 1.26 -0.20"}}, "run_times": ["a search for a fragment's poses with the learned potential PET-MAD (81 atoms): 461 s on 16 vCPUs (AMD EPYC).", "a search for a step's saddles with the learned potential PET-MAD (81 atoms): 1,074 s on 16 vCPUs (Intel Xeon).", "rev-vdW-DF2 search for a saddle and its ends in our DFT code, with the learned potential PET-MAD choosing the steps, 2 runs (81 atoms): 695 to 975 s each on 16 vCPUs (AMD EPYC, Intel Xeon).", "rev-vdW-DF2 relaxation of a slab in our DFT code (64 atoms): 18 s on 16 vCPUs (AMD EPYC).", "rev-vdW-DF2 single point on a slab in our DFT code, with a search for lower electronic states, 3 runs (64 to 81 atoms): 13 to 346 s each on 16 vCPUs (AMD EPYC, Intel Xeon).", "r²SCAN+rVV10 single point on a slab in our DFT code, with a search for lower electronic states, 2 runs (64 to 81 atoms): 79 to 165 s each on 16 vCPUs (AMD EPYC, Intel Xeon).", "optB88-vdW single point on a slab in our DFT code, with a search for lower electronic states, 2 runs (64 to 81 atoms): 30 to 35 s each on 16 vCPUs (AMD EPYC).", "RPBE single point on a slab in our DFT code, with a search for lower electronic states, 2 runs (64 to 81 atoms): 19 to 29 s each on 16 vCPUs (AMD EPYC).", "searches for saddles and their ends with a learned potential, and not DFT (81 atoms): 15 s on one shared H100.", "rev-vdW-DF2 force constants of an adsorbate by finite differences in our DFT code, 3 runs (81 atoms): 474 to 867 s each on 16 vCPUs (Intel Xeon)."]}